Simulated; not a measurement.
{"formula": "BaAsSe2", "space_group": "C2", "property": "refractive index and optical absorption", "method": {"name": "r²SCAN+rVV10 by independent particles, moved to HSE06's gap, without excitons, local fields, phonons or spin–orbit coupling", "program": "dft", "known_error": "In our tests on 54 crystals with direct gaps over 1.2 eV, it missed the refractive index measured below the gap by 3% on average, while Abbe numbers were about a quarter too high, and absorption near the edge was often only half the measured."}, "notes": ["Local fields, which are strong in a molecule or a molecular ion, would lower the index most along its bonds, and can halve the birefringence.", "The onsets share the error of HSE06's gap. In our tests on 150 semiconductors to which it gave 1 to 4 eV, HSE06 missed the measured gap by 0.3 eV on average, and was up to about 1 eV too narrow in ionic ones.", "Coordinates of k are in the reciprocal axes of the conventional cell.", "The remaining notes are on the crystal's structure and ground state.", "The gap in r²SCAN+rVV10 is typically 20 to 30% too narrow, by our tests."], "caution": "Some of these results are doubtful; see the notes after them.", "values": {"refractive_index_at_long_wavelengths": 2.68, "electronic_permittivity": 7.24, "refractive_index_at_589_nm": 3.18, "refractive_index_at_589_nm_by_polarisation": {"nearly perpendicular to the ab plane": 2.67, "along b": 2.92, "at 3° from a": 3.97}, "birefringence_at_long_wavelengths": 0.598, "birefringence_at_589_nm": 1.303, "abbe_number": null, "onset_of_direct_absorption_at_1_per_μm_eV": 2.01, "onset_above_band_gap_eV": 0.08, "onset_of_direct_absorption_at_10_per_μm_eV": 2.45, "direct_absorption_at_589_nm_per_μm": 3.1, "efficiency_of_an_ideal_solar_cell_0.5_μm_thick_by_direct_absorption_percent": 21.4}, "structure": {"cell": {"a": 12.463, "b": 6.481, "c": 6.125, "beta": 91.24}, "sites": [["Ba", "4c", 0.1818, 0, 0.2499], ["As", "4c", 0.0172, 0.5357, 0.6987], ["Se", "4c", 0.0799, 0.879, 0.7483], ["Se", "4c", 0.1743, 0.5029, 0.2437]], "relaxed_in": "r²SCAN+rVV10", "starting_structure": "a calculated one from the Alexandria database"}, "ground_state": {"method": "r²SCAN+rVV10", "program": "dft", "energy_above_hull_meV_per_atom": 77, "magnetic_order": "none"}, "notes_on_the_results": {"notes": ["Every transition is moved up by 0.49 eV, which makes the least direct gap 1.99 eV, as in HSE06. The band gap in HSE06 is 1.93 eV, and without phonons nothing is absorbed between the two.", "The transition across r²SCAN+rVV10's least direct gap, at the zone-boundary point k = (0.5, 0.5, 0), is allowed: its Kane energy 2|p|²/m is 1.62 eV, as a mean over polarisations.", "Some polarisation reaches 1 per μm at 1.99 eV, and at 2.47 eV all of them do, a spread of 0.48 eV. The first polarisation lies along a and the last nearly perpendicular to the ab plane, 86° apart.", "Up to 9 eV, the mean ε₂, smoothed by 0.1 eV, has peaks of 8.8 at 4.3 eV and 8.2 at 6.3 eV.", "Light of 589 nm lies above the direct gap, so the index there is the real part of a complex one, which we haven't tested and which can change fast with the wavelength. The mean index rises by 0.3943 from 656 to 486 nm, for an Abbe number of 5.5, which doesn't count, since the crystal absorbs at or near those wavelengths.", "The mean indices, the absorption, its onsets and the efficiency are from n and k averaged over the three principal polarisations, whose permittivities are the eigenvalues of the complex tensor. The electronic permittivity is the mean of those eigenvalues in the static limit, and so needn't be the mean index squared. At 589 nm the three polarisations have indices of 2.67, 2.92 and 3.97, and coefficients 4πk/λ of 0.07, 0.12 and 9.0 per μm. The onsets that are given for single polarisations are for linear ones, which needn't be these. Where the polarisations differ much, a real film or powder can be far from their mean, depending on its grains' size and orientation.", "Sunlight (AM1.5G) offers 16.3 mA/cm² above the band gap of 1.93 eV, of which a film 500 nm thick on a mirror, with no reflection at its front, absorbs 14.3 by direct transitions. With only the radiative loss of a perfect absorber with that gap, a film's efficiency would be 21.4%."]}, "run_times": {"this_property": ["HSE06 single point with band energies (8 atoms, 70 k-points, bands at 6 k-points): 26 s on 16 vCPUs (AMD EPYC).", "r²SCAN+rVV10 single point with independent-particle optics (8 atoms, 70 k-points, 35-point k-mesh for the optics, 111 bands, k·p interpolation between the k-points): 54 s on 4 vCPUs (AMD EPYC).", "r²SCAN+rVV10 single point with independent-particle optics (8 atoms, 70 k-points, 1 k-point for the optics, 26 empty bands): 48 s on 4 vCPUs (AMD EPYC).", "Together these used 14 vCPU-minutes."]}}